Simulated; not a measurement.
{"formula": "Zr5CuSb3", "space_group": "P6_3/mcm", "property": "phonon spectrum", "method": {"name": "harmonic phonons by finite displacements in r²SCAN", "program": "The DFT code for the forces and phonopy 4.13 for the interpolation, with our own scripts for the force constants and sums", "known_error": "In our tests on crystals that r²SCAN makes metals without moments, the entropy at 298 K was typically 2% from the measured one and at worst 13% too low (13 crystals), the highest optical frequency at Γ, without any longitudinal shift, typically 4% and at worst 14% (14), and the zone's boundary wasn't tested."}, "notes": ["The force constants are from frozen waves at 4 distinct wavevectors, on a superlattice that is at least 11 Å across.", "The electrons are smeared by 0.15 eV, which weakens any anomaly that comes from the Fermi surface.", "The sums over the modes are given whether or not the crystal survives to each temperature, and leave out anharmonicity, thermal expansion and the electrons' part.", "The k-points can move a metal's low modes far: in our tests a denser mesh raised one by half in one metal, and made a large imaginary one real in another.", "An instability that the Fermi surface causes between the calculated wavevectors could be missed, as could a weak one to a uniform strain.", "The Debye temperature is that of a Debye spectrum with the same mean frequency, and can lie far from the usual one, which rests on the sound waves.", "The dispersion's lines are in the reciprocal axes of the conventional cell, and run from Γ up to the wave that doubles the primitive cell. A point with * is interpolated, which is least sure for the lowest branches, and can make a real mode imaginary.", "The values leave out spin–orbit coupling."], "values": {"has_imaginary_modes": false, "highest_frequency_cm-1": 265, "optical_frequencies_at_gamma_cm-1": [65, 77, 77, 98, 98, 100, 100, 100, 106, 106, 112, 123, 125, 129, 131, 133, 133, 136, 140, 140, 142, 144, 144, 157, 157, 168, 168, 170, 172, 175, 175, 177, 177, 178, 178, 188, 188, 190, 190, 190, 200, 200, 200, 204, 204, 204, 205, 205, 206, 264, 265], "frequencies_at_zone_boundary_cm-1": {"M": [57, 57, 57, 63, 79, 82, 88, 91, 92, 94, 98, 101, 102, 106, 116, 117, 126, 128, 134, 137, 142, 143, 145, 145, 149, 152, 157, 161, 164, 165, 165, 169, 170, 172, 174, 175, 175, 179, 182, 183, 186, 190, 190, 190, 191, 200, 204, 206, 208, 210, 212, 216, 264, 265], "A": [76, 76, 76, 76, 88, 88, 105, 105, 112, 112, 112, 112, 112, 112, 116, 116, 116, 116, 130, 130, 130, 130, 130, 130, 156, 156, 156, 156, 160, 160, 173, 173, 173, 173, 186, 186, 191, 191, 191, 191, 194, 194, 194, 194, 200, 200, 202, 202, 202, 202, 204, 204, 216, 216], "L": [78, 78, 79, 79, 96, 96, 96, 96, 105, 105, 107, 107, 115, 115, 117, 117, 127, 127, 134, 134, 134, 134, 148, 148, 155, 155, 157, 157, 162, 162, 165, 165, 170, 170, 174, 174, 179, 179, 185, 185, 192, 192, 197, 197, 202, 202, 204, 204, 210, 210, 213, 213, 213, 213]}, "dispersion_cm-1": {"(ζ, 0, 0)": {"ζ = 0": [0, 0, 0, 65, 77, 77, 98, 98, 100, 100, 100, 107, 107, 112, 123, 125, 129, 131, 133, 133, 136, 140, 140, 142, 144, 144, 157, 157, 168, 168, 170, 172, 175, 175, 177, 177, 178, 178, 188, 188, 190, 190, 191, 200, 200, 200, 204, 204, 204, 205, 205, 206, 264, 265], "ζ = 1/4*": [31, 33, 59, 64, 72, 78, 91, 91, 93, 99, 103, 103, 107, 111, 115, 124, 126, 130, 130, 134, 140, 142, 145, 145, 146, 152, 157, 160, 162, 166, 166, 170, 171, 172, 176, 176, 178, 182, 184, 185, 186, 189, 190, 193, 198, 199, 202, 205, 207, 209, 210, 211, 264, 265], "ζ = 1/2": [57, 57, 57, 63, 79, 82, 88, 91, 92, 94, 98, 101, 102, 106, 116, 117, 126, 128, 134, 137, 142, 143, 145, 145, 149, 152, 157, 161, 164, 165, 165, 169, 170, 172, 174, 175, 175, 179, 182, 183, 186, 190, 190, 190, 191, 200, 204, 206, 208, 210, 212, 216, 264, 265]}, "(ζ, ζ, 0)": {"ζ = 0": [0, 0, 0, 65, 77, 77, 98, 98, 100, 100, 100, 107, 107, 112, 123, 125, 129, 131, 133, 133, 136, 140, 140, 142, 144, 144, 157, 157, 168, 168, 170, 172, 175, 175, 177, 177, 178, 178, 188, 188, 190, 190, 191, 200, 200, 200, 204, 204, 204, 205, 205, 206, 264, 265], "ζ = 1/3*": [61, 61, 64, 73, 78, 78, 79, 81, 89, 89, 96, 96, 115, 115, 120, 124, 124, 133, 134, 134, 134, 136, 141, 141, 154, 154, 160, 160, 162, 163, 166, 168, 168, 171, 173, 177, 177, 180, 180, 183, 183, 186, 190, 196, 198, 198, 198, 204, 204, 214, 214, 216, 264, 264], "ζ = 1/2": [57, 57, 57, 63, 79, 82, 88, 91, 92, 94, 98, 101, 102, 106, 116, 117, 126, 128, 134, 137, 142, 143, 145, 145, 149, 152, 157, 161, 164, 165, 165, 169, 170, 172, 174, 175, 175, 179, 182, 183, 186, 190, 190, 190, 191, 200, 204, 206, 208, 210, 212, 216, 264, 265]}, "(0, 0, ζ)": {"ζ = 0": [0, 0, 0, 65, 77, 77, 98, 98, 100, 100, 100, 107, 107, 112, 123, 125, 129, 131, 133, 133, 136, 140, 140, 142, 144, 144, 157, 157, 168, 168, 170, 172, 175, 175, 177, 177, 178, 178, 188, 188, 190, 190, 191, 200, 200, 200, 204, 204, 204, 205, 205, 206, 264, 265], "ζ = 1/4*": [41, 41, 70, 77, 90, 90, 96, 96, 99, 99, 104, 105, 113, 117, 119, 119, 122, 128, 128, 134, 134, 135, 135, 140, 153, 155, 155, 160, 165, 165, 165, 168, 170, 170, 182, 182, 183, 183, 186, 186, 191, 193, 193, 199, 199, 200, 202, 202, 204, 204, 204, 205, 247, 249], "ζ = 1/2": [76, 76, 76, 76, 88, 88, 105, 105, 112, 112, 112, 112, 112, 112, 116, 116, 116, 116, 130, 130, 130, 130, 130, 130, 156, 156, 156, 156, 160, 160, 173, 173, 173, 173, 186, 186, 191, 191, 191, 191, 194, 194, 194, 194, 200, 200, 202, 202, 202, 202, 204, 204, 216, 216]}}, "density_of_states": {"bin_width_cm-1": 20, "percent_of_modes": [0, 0, 1, 5, 11, 10, 12, 11, 19, 15, 13, 1, 1, 1]}, "mean_frequency_cm-1": 151, "mean_frequency_by_element_cm-1": {"Zr": 161, "Cu": 144, "Sb": 138}, "debye_temperature_of_the_mean_frequency_K": 290, "widest_gap_cm-1": 0, "zero_point_energy_meV_per_atom": 28.1, "vibrational_free_energy_meV_per_atom": {"50 K": 28, "100 K": 24, "200 K": 4, "298 K": -27, "600 K": -165, "1000 K": -408}, "vibrational_entropy_J_per_K_mol_atoms": {"50 K": 3.1, "100 K": 11.6, "200 K": 25.5, "298 K": 34.8, "600 K": 51.8, "1000 K": 64.4}, "isochoric_heat_capacity_J_per_K_mol_atoms": {"50 K": 7.4, "100 K": 16.9, "200 K": 22.5, "298 K": 23.8, "600 K": 24.6, "1000 K": 24.8}, "isochoric_specific_heat_at_298_K_J_per_g_K": 0.242, "mean_on_site_force_constant_N_per_m": {"Zr": 150, "Cu": 84, "Sb": 152}, "rms_displacement_along_one_axis_at_298_K_Å": {"Zr": 0.07, "Cu": 0.09, "Sb": 0.07}, "rms_displacement_along_one_axis_at_0_K_Å": {"Zr": 0.036, "Cu": 0.045, "Sb": 0.034}, "rms_displacement_by_axis_at_298_K_Å": {"Zr": {"c": 0.07, "perpendicular to c": 0.07}, "Cu": {"c": 0.103, "perpendicular to c": 0.082}, "Sb": {"c": 0.075, "perpendicular to c": 0.067}}}, "structure": {"cell": {"a": 8.611, "c": 5.823}, "sites": [["Zr", "4d", "1/3", "2/3", 0], ["Zr", "6g", 0.2627, 0, 0.25], ["Cu", "2b", 0, 0, 0], ["Sb", "6g", 0.6145, 0, 0.25]], "relaxed_in": "r²SCAN", "starting_structure": "a calculated one from the Materials Project"}, "ground_state": {"method": "r²SCAN", "program": "dft", "energy_above_hull_meV_per_atom": 0, "magnetic_order": "none"}, "notes_on_the_results": {"notes": ["The zone's boundary is listed only where a wave doubles the cell. The softest mode there has 44% of its kinetic energy on Zr, 34% on Sb and 22% on Cu, and moves the atoms mostly perpendicular to c. Cu moves furthest.", "The spectrum has no gap wider than 6 cm⁻¹."]}, "run_times": {"this_property": ["r²SCAN single point, 30 runs: from 14 s (18 atoms, 360 k-points) to 3.8 min (36 atoms, 180 k-points) on 16 vCPUs (AMD EPYC), summing to 76 min.", "phonopy, phonon spectrum and thermal properties from given force constants (18 atoms): 2 s on 4 vCPUs (AMD EPYC).", "phonopy, phonon density of states from given force constants (18 atoms): 1 s on 4 vCPUs (AMD EPYC).", "phonopy, phonon dispersion from given force constants (18 atoms): 1 s on 4 vCPUs (AMD EPYC).", "Together these used 20 vCPU-hours."]}}